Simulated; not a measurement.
{"material": "amorphous SiO₂/largely crystalline HfO₂ with an oxide layer of 50% P and 50% Zr", "family": "dipole layers between amorphous silica and largely crystalline hafnia", "design": {"dopant": "Zr", "codopant": "P", "share": 50}, "added_cations_1e14_per_cm2": {"P": 3.63, "Zr": 3.63}, "method": "Learned potentials made this structure. NEP89 quenched the two films, and PET-MAD relaxed them, and then, with every mass set to 25 u, melted the middle of the stack at 5000 K, held it at 3200 K for 4.5 ps, cooled it to 1400 K in 9 ps and then to 100 K, and relaxed it. r²SCAN at 500 eV (PAW, Γ point, dipole correction) then relaxed it for up to 12 steps, towards 0.12 eV/Å. Atoms tagged 0 stayed where the potentials put them, and those tagged 2 moved as one body. The undoped stacks' and crystalline oxides' values were calculated beforehand in the DFT code, with the same PAW files. A threshold shift is the vacuum step of a blank, which is the same stack with a layer of HfO₂, less this stack's. In trials with P alone, no chain of bonds joined the silica to the hafnia in 3 of 16 cells. The shift of such a cell is that of two separate faces with the oxide between them, and not of a bonded gate stack.", "check_against_measurements": "This method missed its check: for six elements, differences between mean shifts were 0.32 V off, where 0.25 was allowed and predicting no change gives 0.44. That supports a large change's direction, and not its size. The other quantities are unchecked. No measured shift was compared for P. No measured shift was compared for Zr.", "limits": "There is no silicon channel, gate metal or fixed charge, and the layer was put at the interface by hand. The potentials have no explicit long-range electrostatics. PET-MAD's energies favour large dipoles more than r²SCAN's do, so it probably exaggerates differences between layers. The slab's free faces can set its gap. The melt's height is fixed by an assumed volume for each oxide, which the added thickness mostly repeats.", "note": "This is one small glass. Its step scatters from glass to glass by 0.6 to 1.2 V, depending on the layer, so only the mean of many is a prediction. A state's shares are as the DFT code divides it among the atoms, and another division would give other shares.", "zero_of_the_shifts": "The blank only adds HfO₂ to HfO₂, which should shift nothing, yet its vacuum step lies 0.26 ± 0.05 V from that of the stack with no layer, for an unknown cause. So the zero of these shifts is unsure by about that much, and those from the blank were mostly more negative than the measured ones.", "threshold_shift_of_all_cells_V": {"mean": -0.347, "standard_error": 0.082, "cells": 127, "mean_from_the_stack_with_no_layer": -0.082}, "r2SCAN": {"vacuum_step_hafnia_less_silica_eV": -0.103, "slab_gap_eV": 4.055, "highest_filled_state_shares": {"Si": 0.0, "O": 0.95, "Hf": 0.04, "P": 0.0, "Zr": 0.0}, "lowest_empty_state_shares": {"Si": 0.01, "O": 0.43, "Hf": 0.53, "P": 0.0, "Zr": 0.02}, "threshold_shift_V": -1.269, "largest_force_left_eV_per_angstrom": 0.088, "dopants": {"P": {"effective_coordination_number": 3.9, "oxygen_bond_angstrom": 1.533, "share_of_its_oxygens_on_Si": 0.19, "share_of_its_oxygens_on_Hf": 0.44}, "Zr": {"effective_coordination_number": 4.76, "oxygen_bond_angstrom": 2.032, "share_of_its_oxygens_on_Si": 0.41, "share_of_its_oxygens_on_Hf": 0.24}}, "Si_O_Si_bridges": 43, "oxygens_on_one_Si": 10, "O_O_bonds": 0}, "structure_from_the_learned_potentials": {"cell_angstrom": [10.5, 10.5, 30.0], "elements": "Si Si Si O Si O Si O O O O Si Si Si Si O O Si O Si Si O O Si O Si O O Si O O Si O Si O Si Si O Si Si Si O O O O O O O O Si O O O O Si O O O O O O O O O O O O O O O O O O Hf Hf O O O O O O O O O Hf O O O O O O O O Hf O O O Hf O Hf O O Hf O Hf Hf Hf O O O Hf O O Hf Hf O O Hf O O Hf Hf O O O Hf Hf O O Hf Hf O Hf O O O O Hf Hf O O Hf O O O O P P O O P Zr O O O Zr O O O O P O O Zr O O O O Zr O", "tags": "10111100011101110101110110100110100001000111000001010100100100000101011121111211211122212221211122121122112222222211222211212111121121211212122111111111111111111111111111", "positions_angstrom": [[3.667, 5.207, 10.787], [4.583, 10.281, 6.255], [5.56, 7.133, 11.309], [4.193, 0.271, 12.592], [0.989, 9.156, 11.506], [3.3, 4.875, 13.991], [7.96, 3.932, 8.641], [3.571, 0.845, 5.497], [2.392, 4.998, 7.759], [2.506, 4.11, 10.684], [5.872, 6.926, 9.768], [8.382, 6.32, 12.162], [2.43, 1.911, 6.014], [5.467, 1.234, 12.801], [5.814, 3.061, 10.213], [2.826, 1.335, 10.067], [4.439, 0.126, 7.858], [2.07, 2.54, 10.91], [9.932, 1.533, 7.513], [8.277, 4.35, 14.577], [10.001, 1.342, 11.082], [5.187, 8.67, 11.53], [4.771, 2.489, 9.036], [3.846, 9.249, 12.263], [7.424, 3.604, 10.193], [3.667, 1.329, 8.66], [3.196, 6.384, 9.786], [2.744, 3.464, 5.586], [8.448, 7.494, 6.812], [2.578, 9.098, 11.252], [6.796, 6.6, 12.17], [3.612, 7.319, 6.542], [5.059, 4.438, 10.594], [7.721, 10.218, 6.073], [0.664, 5.128, 5.893], [2.115, 6.365, 8.591], [6.062, 6.389, 8.281], [9.192, 1.719, 12.414], [2.249, 4.91, 6.134], [8.604, 1.15, 8.367], [9.87, 1.815, 5.91], [8.579, 4.993, 13.097], [0.09, 8.461, 10.364], [8.934, 6.408, 10.599], [9.361, 3.34, 5.572], [0.924, 1.578, 5.445], [7.606, 2.42, 8.182], [9.434, 7.773, 8.09], [8.337, 8.736, 5.771], [9.945, 7.228, 9.557], [4.711, 6.505, 7.42], [5.812, 1.975, 11.404], [7.852, 10.403, 7.686], [0.488, 0.161, 11.548], [9.651, 4.77, 6.316], [9.295, 4.494, 7.888], [0.65, 6.229, 9.216], [6.132, 10.405, 5.728], [3.072, 6.178, 5.486], [9.012, 7.574, 12.947], [4.128, 8.732, 5.956], [7.008, 7.414, 7.506], [8.808, 6.131, 5.981], [6.715, 4.896, 8.27], [2.352, 7.602, 7.552], [2.349, 2.367, 12.461], [8.712, 0.802, 5.33], [6.808, 4.883, 15.269], [2.51, 1.845, 7.641], [8.991, 0.876, 9.901], [4.269, 6.267, 11.966], [0.477, 2.519, 10.545], [8.598, 1.693, 24.597], [3.219, 6.878, 20.584], [8.643, 0.032, 20.479], [1.647, 8.012, 20.564], [1.517, 8.096, 17.499], [8.568, 3.444, 22.642], [2.05, 2.565, 19.386], [0.083, 3.574, 18.213], [0.914, 8.679, 24.67], [4.317, 8.706, 20.946], [6.844, 10.476, 19.968], [2.092, 5.211, 20.696], [4.723, 5.182, 23.126], [8.602, 8.686, 24.606], [8.566, 10.433, 22.65], [9.864, 6.994, 18.76], [5.843, 3.435, 22.83], [3.353, 1.686, 24.608], [8.571, 6.944, 22.641], [4.24, 1.757, 21.072], [0.598, 6.938, 22.841], [3.252, 3.648, 20.592], [3.43, 6.886, 18.521], [9.58, 5.109, 21.045], [3.354, 8.677, 24.597], [7.312, 6.935, 24.223], [1.65, 0.008, 19.632], [9.978, 5.19, 23.128], [7.734, 2.813, 14.541], [3.937, 4.144, 18.701], [7.307, 3.439, 24.223], [3.319, 6.915, 22.648], [8.632, 6.732, 20.389], [3.576, 0.009, 20.318], [9.978, 8.685, 23.139], [3.313, 10.438, 22.652], [3.314, 3.426, 22.643], [3.352, 5.173, 24.603], [9.979, 1.687, 23.135], [0.912, 1.688, 24.665], [0.909, 5.187, 24.66], [7.31, 10.437, 24.231], [5.936, 4.906, 19.142], [8.262, 4.836, 18.856], [0.591, 3.437, 22.844], [2.063, 10.433, 24.24], [6.163, 8.683, 24.654], [0.592, 10.434, 22.857], [8.572, 3.416, 20.38], [2.356, 3.528, 17.591], [6.157, 5.186, 24.652], [3.14, 6.9, 16.042], [8.599, 5.194, 24.593], [9.722, 5.305, 17.514], [6.34, 1.459, 18.656], [8.037, 6.634, 16.618], [6.766, 6.565, 19.992], [2.062, 6.929, 24.233], [0.53, 8.699, 19.172], [9.448, 8.653, 20.838], [4.722, 1.687, 23.132], [8.548, 1.847, 19.034], [6.16, 1.692, 24.656], [9.907, 1.731, 20.983], [6.625, 3.214, 20.194], [4.73, 8.681, 23.13], [0.288, 1.566, 18.948], [5.838, 10.436, 22.846], [9.782, 10.245, 18.787], [2.062, 3.433, 24.231], [5.844, 6.931, 22.832], [4.695, 5.181, 20.925], [6.544, 1.063, 16.65], [4.964, 2.339, 13.908], [6.663, 6.243, 16.178], [2.423, 6.882, 17.381], [10.43, 7.388, 15.079], [3.58, 8.387, 13.59], [0.917, 1.734, 15.702], [2.984, 2.934, 14.231], [6.225, 3.35, 17.708], [0.78, 8.45, 12.961], [5.912, 7.124, 15.156], [5.918, 2.711, 15.88], [1.318, 3.267, 15.6], [1.844, 1.066, 14.722], [9.395, 4.578, 15.671], [6.726, 0.46, 13.424], [10.057, 8.219, 13.938], [1.568, 5.552, 17.416], [4.55, 0.624, 18.727], [4.072, 6.655, 14.324], [9.427, 9.601, 14.196], [9.937, 1.495, 15.545], [3.84, 2.969, 16.222], [1.355, 1.44, 17.169], [8.549, 0.924, 14.051], [5.726, 5.905, 17.312]]}, "structure_after_r2SCAN": {"cell_angstrom": [10.5, 10.5, 30.0], "elements": "Si Si Si O Si O Si O O O O Si Si Si Si O O Si O Si Si O O Si O Si O O Si O O Si O Si O Si Si O Si Si Si O O O O O O O O Si O O O O Si O O O O O O O O O O O O O O O O O O Hf Hf O O O O O O O O O Hf O O O O O O O O Hf O O O Hf O Hf O O Hf O Hf Hf Hf O O O Hf O O Hf Hf O O Hf O O Hf Hf O O O Hf Hf O O Hf Hf O Hf O O O O Hf Hf O O Hf O O O O P P O O P Zr O O O Zr O O O O P O O Zr O O O O Zr O", "tags": "10111100011101110101110110100110100001000111000001010100100100000101011121111211211122212221211122121122112222222211222211212111121121211212122111111111111111111111111111", "positions_angstrom": [[3.667, 5.226, 10.788], [4.583, 10.281, 6.255], [5.524, 7.176, 11.297], [4.137, 0.334, 12.523], [0.944, 9.195, 11.499], [3.129, 4.982, 13.978], [7.96, 3.932, 8.641], [3.571, 0.845, 5.497], [2.392, 4.998, 7.759], [2.514, 4.121, 10.666], [5.857, 6.939, 9.758], [8.348, 6.353, 12.152], [2.43, 1.911, 6.014], [5.378, 1.31, 12.826], [5.804, 3.082, 10.221], [2.807, 1.352, 10.056], [4.439, 0.126, 7.858], [2.049, 2.558, 10.902], [9.932, 1.533, 7.513], [8.153, 4.422, 14.578], [9.967, 1.385, 11.091], [5.122, 8.712, 11.471], [4.771, 2.489, 9.036], [3.793, 9.312, 12.2], [7.422, 3.611, 10.188], [3.667, 1.329, 8.66], [3.188, 6.4, 9.785], [2.744, 3.464, 5.586], [8.448, 7.494, 6.812], [2.524, 9.142, 11.192], [6.784, 6.704, 12.147], [3.612, 7.319, 6.542], [5.062, 4.472, 10.569], [7.721, 10.218, 6.073], [0.664, 5.128, 5.893], [2.115, 6.365, 8.591], [6.062, 6.389, 8.281], [9.127, 1.775, 12.403], [2.249, 4.91, 6.134], [8.604, 1.15, 8.367], [9.87, 1.815, 5.91], [8.483, 5.016, 13.079], [0.049, 8.484, 10.364], [8.923, 6.408, 10.591], [9.361, 3.34, 5.572], [0.924, 1.578, 5.445], [7.606, 2.42, 8.182], [9.434, 7.773, 8.09], [8.337, 8.736, 5.771], [9.935, 7.234, 9.564], [4.711, 6.505, 7.42], [5.788, 2.038, 11.439], [7.852, 10.403, 7.686], [0.442, 0.198, 11.553], [9.651, 4.77, 6.316], [9.295, 4.494, 7.888], [0.65, 6.247, 9.218], [6.132, 10.405, 5.728], [3.072, 6.178, 5.486], [9.019, 7.582, 12.934], [4.128, 8.732, 5.956], [7.008, 7.414, 7.506], [8.808, 6.131, 5.981], [6.715, 4.896, 8.27], [2.352, 7.602, 7.552], [2.298, 2.393, 12.457], [8.712, 0.802, 5.33], [6.676, 4.982, 15.233], [2.51, 1.845, 7.641], [8.975, 0.887, 9.902], [4.254, 6.291, 11.962], [0.453, 2.548, 10.537], [8.351, 1.94, 24.609], [2.99, 7.109, 20.603], [8.429, 0.269, 20.494], [1.425, 8.24, 20.529], [1.369, 8.301, 17.52], [8.32, 3.691, 22.654], [1.835, 2.796, 19.391], [-0.096, 3.769, 18.16], [0.666, 8.926, 24.682], [4.079, 8.947, 20.959], [6.629, 10.705, 20.004], [1.866, 5.444, 20.7], [4.475, 5.429, 23.139], [8.354, 8.933, 24.618], [8.318, 10.68, 22.662], [9.65, 7.215, 18.748], [5.595, 3.682, 22.842], [3.105, 1.933, 24.621], [8.323, 7.191, 22.653], [4.014, 1.997, 21.082], [0.35, 7.185, 22.853], [3.025, 3.882, 20.602], [3.279, 7.074, 18.536], [9.332, 5.35, 21.047], [3.106, 8.924, 24.609], [7.064, 7.182, 24.235], [1.413, 0.244, 19.642], [9.73, 5.437, 23.14], [7.62, 2.882, 14.55], [3.732, 4.342, 18.685], [7.059, 3.686, 24.235], [3.071, 7.162, 22.661], [8.424, 6.982, 20.394], [3.331, 0.243, 20.346], [9.731, 8.932, 23.152], [3.065, 10.686, 22.664], [3.066, 3.673, 22.655], [3.104, 5.42, 24.615], [9.731, 1.934, 23.147], [0.664, 1.935, 24.677], [0.661, 5.434, 24.673], [7.062, 10.684, 24.243], [5.716, 5.122, 19.111], [8.072, 5.008, 18.813], [0.343, 3.684, 22.856], [1.815, 10.68, 24.252], [5.915, 8.93, 24.666], [0.344, 10.682, 22.869], [8.328, 3.649, 20.404], [2.182, 3.705, 17.584], [5.91, 5.433, 24.664], [3.004, 7.111, 16.057], [8.351, 5.441, 24.606], [9.529, 5.506, 17.513], [6.099, 1.666, 18.705], [7.879, 6.796, 16.532], [6.579, 6.756, 19.951], [1.814, 7.176, 24.246], [0.31, 8.93, 19.148], [9.245, 8.893, 20.836], [4.474, 1.934, 23.145], [8.315, 2.077, 19.06], [5.912, 1.939, 24.668], [9.681, 1.976, 20.992], [6.383, 3.458, 20.195], [4.482, 8.928, 23.142], [0.061, 1.798, 18.95], [5.59, 10.683, 22.858], [9.56, 10.48, 18.783], [1.815, 3.68, 24.244], [5.596, 7.178, 22.844], [4.464, 5.422, 20.907], [6.333, 1.208, 16.721], [4.835, 2.414, 13.911], [6.514, 6.37, 16.099], [2.271, 7.083, 17.396], [10.377, 7.508, 15.105], [3.494, 8.483, 13.535], [0.782, 1.861, 15.72], [2.848, 3.037, 14.244], [6.025, 3.541, 17.693], [0.751, 8.502, 12.962], [5.771, 7.214, 15.044], [5.772, 2.835, 15.894], [1.148, 3.394, 15.57], [1.719, 1.186, 14.755], [9.247, 4.708, 15.677], [6.622, 0.523, 13.47], [10.015, 8.29, 13.926], [1.422, 5.751, 17.4], [4.303, 0.853, 18.746], [3.885, 6.767, 14.34], [9.351, 9.667, 14.115], [9.808, 1.579, 15.554], [3.69, 3.126, 16.203], [1.203, 1.607, 17.192], [8.459, 0.994, 14.05], [5.564, 6.07, 17.23]]}, "run_times": ["melt and quench of 2 cells with the learned potential PET-MAD, 64 runs (170 atoms): 2,089 to 5,265 s each on 4 vCPUs (AMD EPYC, Intel Xeon).", "r²SCAN relaxation, 128 runs (170 atoms): 126 to 1,198 s each on 16 vCPUs (AMD EPYC, Intel Xeon).", "HSE06 single point, 4 runs (170 atoms): 763 to 935 s each on 16 vCPUs (Intel Xeon)."]}